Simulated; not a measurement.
{"formula": "Ti2IrAl", "space_group": "F-43m", "property": "Mössbauer parameters", "of": {"nucleus": "193Ir"}, "method": {"name": "r²SCAN", "program": "dft", "known_error": "In our tests its isomer shifts missed 7 measured ones by 0.12 mm/s on average, of a range of 2.5, but none was in an alloy."}, "notes": ["The parameters are for atoms at rest. They are calculated with harder PAW data than usual. Velocities are for the γ ray of 73 keV.", "The hyperfine field rests on the calculated magnetic order, leaves out its orbital and dipolar parts, which can be as large, and isn't given as a value. It has hardly been tested at this nucleus, and may be several times off.", "The isomer shift is against Ir metal, from the density at the nucleus by a straight line that is fitted to the measured shifts of 7 sites. So few sites make the known error itself unsure, and five of them are complex ions, which we calculated in salts of our own choice.", "The values leave out spin–orbit coupling.", "The remaining notes are on the crystal's structure and ground state.", "r²SCAN can give a metal moments that are too large, or that the real one lacks, and can choose the wrong order."], "structure": {"cell": {"a": 6.223}, "sites": [["Ti", "4a", 0, 0, 0], ["Ti", "4c", 0.25, 0.25, 0.25], ["Ir", "4b", 0.5, 0.5, 0.5], ["Al", "4d", 0.75, 0.75, 0.75]], "relaxed_in": "r²SCAN", "starting_structure": "a calculated one from the Open Quantum Materials Database"}, "values": {"sites": {"Ir": {"isomer_shift_mm_per_s": 0.73, "quadrupole_splitting_mm_per_s": 0, "contact_hyperfine_field_T": null}}}, "ground_state": {"method": "r²SCAN", "program": "dft", "energy_above_hull_meV_per_atom": 62, "magnetic_order": "ferromagnetic"}, "notes_on_the_results": {"notes": ["At Ir the calculation gives a contact hyperfine field of −59.4 T, counted as positive along the crystal's net spin moment.", "By Löwdin's projections, Ir's d orbitals hold 8.00 electrons. These counts move charge from anions to cations, so they compare only between sites with like neighbours, and to about 0.03 electron."]}, "run_times": {"this_property": ["r²SCAN single point with electric field gradients (4 atoms, 25×25×25 k-mesh, spin-polarised, 800 eV cutoff): 1.8 min on 16 vCPUs (AMD EPYC).", "r²SCAN single point with electric field gradients (4 atoms, 19×19×19 k-mesh, spin-polarised, 800 eV cutoff): 1.8 min on 4 vCPUs (AMD EPYC).", "r²SCAN single point (4 atoms, 15×15×15 k-mesh, spin-polarised): 31 s on 4 vCPUs (AMD EPYC).", "Together these used 38 vCPU-minutes."]}}